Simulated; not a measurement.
{"formula": "V3(PO4)2", "space_group": "P-1", "property": "relaxed structure and formation energy", "method": {"name": "r²SCAN+U (U = 1 eV on V)", "program": "dft", "known_error": "On oxides and halides with a U in our tests, it missed measured formation enthalpies by 0.03 eV per atom and volumes by 1% on average. Its competing phases and elements may have used any of our builds. Put on one zero, their energies agreed within 0.13 meV per atom in nine of ten, but about one magnetic run in fifty ended in another state."}, "notes": ["A learned potential took the relaxation's first steps, and DFT finished it. No distortion of lower symmetry was looked for, except any that an order of spins or orbitals brings, so the crystal may be unstable against one.", "The hull is built from a list of measured and predicted phases of these elements, in the same method. Most of those were relaxed by a learned potential and then loosely by DFT, which in a few left the potential's cell as it was.", "The energies of the metals with a U, and of O₂, F₂ and Cl₂, each have a shift that is fitted to measured formation enthalpies.", "A label such as V1 counts that element's sites, in the structure's order.", "The formation energy is relative to V's fitted energy, black P (measured enthalpies usually start from red P or else from white P, which lies higher) and O₂'s fitted energy.", "Its gap is called direct or indirect in the zone of the magnetic cell, which is twice as large as the crystal's primitive cell and folds its bands.", "In our tests on oxides, the gap in r²SCAN with a U missed measured ones by 0.5 eV on average, and was about as often too wide as too narrow.", "r²SCAN+U can choose the wrong magnetic order, or give one to a crystal that really has none."], "values": {"formation_energy_eV_per_atom": -2.418, "energy_above_hull_meV_per_atom": 49, "band_gap_eV": 2.16, "gap_is_direct": true, "least_direct_gap_eV": 2.16, "density_g_per_cm3": 3.81, "volume_Å3_per_atom": 11.48, "magnetic_order": "antiferromagnetic", "kind_of_order_is_decided_in_this_method": true, "net_moment_μB_per_formula_unit": 0.0, "dimensions_of_bonding": 3, "is_polar": false, "nearest_neighbours_Å": {"P–O": 1.51, "V–O": 2.07}, "neighbours": {"V1": "5 O at 2.07 to 2.19 Å [VO₅ square pyramid]", "V2 and V4": "6 O at 2.08 to 2.31 Å [more O from 3.06 Å]", "V3": "7 O (5 at 2.07 to 2.27 and 2 at 2.60 to 2.81 Å) and 1 V at 2.96 Å", "V5": "6 O at 2.11 to 2.33 Å [VO₆ octahedron, uneven bonds, angles 66 to 118°]", "V6": "6 O (5 at 2.09 to 2.16 and 1 at 2.44 Å) [VO₆ octahedron, uneven bonds, angles 80 to 112°; 1 more O at 2.95 Å]", "P1, P2, P3 and P4": "4 O at 1.51 to 1.57 Å", "O1, O2, O3, O4, O7, O8, O9, O10, O11, O13 and O14": "1 P at 1.51 to 1.55 Å and 2 V at 2.07 to 2.27 Å", "O5 and O6": "1 P at 1.57 Å and 3 V at 2.14 to 2.33 Å", "O12 and O16": "1 P at 1.55 to 1.56 Å and 3 V (2 at 2.10 to 2.22 and 1 at 2.60 to 2.81 Å)", "O15": "1 P at 1.54 Å and 2 V at 2.17 and 2.44 Å"}, "shortest_distances_of_other_pairs_Å": {"V–P": 2.73}, "lowest_mixture_of_other_formulas": [{"formula": "V2O(PO4)", "space_group": "I4_1/amd", "share_of_atoms": 0.821, "formation_energy_eV_per_atom": -2.524, "structure_is_from": "the Materials Project"}, {"formula": "VPO4", "space_group": "Cmcm", "share_of_atoms": 0.154, "formation_energy_eV_per_atom": -2.574, "structure_is_from": "the Materials Project"}, {"formula": "P", "share_of_atoms": 0.026}], "energy_above_that_mixture_meV_per_atom": 49}, "structure": {"cell": {"a": 8.647, "b": 9.225, "c": 9.473, "alpha": 116.65, "beta": 92.74, "gamma": 113.2}, "sites": [["V", "2i", 0.0068, 0.2711, 0.0352], ["V", "2i", 0.0712, 0.3464, 0.3904], ["V", "2i", 0.1148, 0.1789, 0.6495], ["V", "2i", 0.3956, 0.4758, 0.2354], ["V", "2i", 0.4026, 0.7992, 0.8243], ["V", "2i", 0.4811, 0.1085, 0.6726], ["P", "2i", 0.1752, 0.6874, 0.4323], ["P", "2i", 0.2357, 0.0603, 0.8948], ["P", "2i", 0.2773, 0.562, 0.9467], ["P", "2i", 0.3161, 0.1722, 0.3999], ["O", "2i", 0.0054, 0.7018, 0.4233], ["O", "2i", 0.072, 0.8803, 0.8452], ["O", "2i", 0.1179, 0.3746, 0.8867], ["O", "2i", 0.1299, 0.0387, 0.3868], ["O", "2i", 0.1587, 0.5101, 0.2793], ["O", "2i", 0.191, 0.652, 0.5786], ["O", "2i", 0.2219, 0.2196, 0.0339], ["O", "2i", 0.2216, 0.7051, 0.9574], ["O", "2i", 0.2467, 0.0785, 0.7418], ["O", "2i", 0.307, 0.3228, 0.3729], ["O", "2i", 0.3272, 0.855, 0.4516], ["O", "2i", 0.3776, 0.5454, 0.8131], ["O", "2i", 0.3918, 0.6252, 0.1121], ["O", "2i", 0.4016, 0.0543, 0.9497], ["O", "2i", 0.4089, 0.0795, 0.2845], ["O", "2i", 0.4154, 0.2602, 0.5823]], "relaxed_in": "r²SCAN+U (U = 1 eV on V)", "before_relaxation": {"source": "a calculated one from the Materials Project", "space_group": "P-1", "cell": {"a": 8.79, "b": 9.35, "c": 9.709, "alpha": 116.71, "beta": 92.42, "gamma": 113.47}, "sites": [["V", "2i", 0.0015, 0.2683, 0.0346], ["V", "2i", 0.0698, 0.3398, 0.3923], ["V", "2i", 0.1145, 0.1888, 0.6622], ["V", "2i", 0.3983, 0.4759, 0.2376], ["V", "2i", 0.4031, 0.8007, 0.8236], ["V", "2i", 0.4811, 0.1071, 0.6743], ["P", "2i", 0.1757, 0.6849, 0.4319], ["P", "2i", 0.2363, 0.0639, 0.8979], ["P", "2i", 0.2748, 0.5631, 0.9499], ["P", "2i", 0.3166, 0.1709, 0.4038], ["O", "2i", 0.0053, 0.6946, 0.416], ["O", "2i", 0.0722, 0.8831, 0.8462], ["O", "2i", 0.1102, 0.3808, 0.8939], ["O", "2i", 0.1317, 0.0442, 0.398], ["O", "2i", 0.1613, 0.5066, 0.2842], ["O", "2i", 0.1902, 0.6567, 0.5799], ["O", "2i", 0.2215, 0.2222, 0.0351], ["O", "2i", 0.2265, 0.709, 0.9577], ["O", "2i", 0.2491, 0.0848, 0.7485], ["O", "2i", 0.3086, 0.3202, 0.3755], ["O", "2i", 0.3261, 0.8535, 0.4507], ["O", "2i", 0.369, 0.5342, 0.8135], ["O", "2i", 0.3864, 0.6253, 0.1125], ["O", "2i", 0.3995, 0.0563, 0.9526], ["O", "2i", 0.4043, 0.075, 0.2857], ["O", "2i", 0.4209, 0.2595, 0.581]]}}, "notes_on_the_results": {"notes": ["Through its 5 to 7 O, each V shares edges with 1 to 4 V and 0 to 2 P, and corners with 1 to 6 V and 2 to 6 P. Through its 4 O, each P shares edges with 0 to 2 V, and corners with 5 to 8 V.", "Another structure of this formula, one from the Materials Project in space group P2_1/c, lies 26 meV per atom below the crystal. That structure has a formation energy of −2.444 eV per atom and 11.6 Å³ per atom, and is listed with 26 atoms in its primitive cell. On its own mesh of k-points, that structure's gap is 2.9 eV in r²SCAN+U (a full calculation may find another magnetic order, and a gap that differs by about 1 eV).", "Occupations of the d shells' natural orbitals, out of 1 for each spin, with U = 1 eV on V: V1, majority 0.99 × 3, 0.15, 0.09 and minority 0.13, 0.07, 0.04 × 2, 0.03; V2, majority 0.99 × 2, 0.98, 0.14, 0.12 and minority 0.12, 0.10, 0.05, 0.04, 0.03; V3, majority 0.99 × 2, 0.98, 0.14, 0.10 and minority 0.12, 0.09, 0.04 × 2, 0.03; V4, majority 0.99 × 2, 0.98, 0.14, 0.11 and minority 0.12, 0.10, 0.04, 0.03 × 2. Other sites are left out."]}, "run_times": {"relaxation_and_ground_state": ["The learned potential PET-OMat, first guess at the structure, which DFT may not use (52 atoms): 14 s on 4 vCPUs (AMD EPYC).", "r²SCAN+U single point, 61 runs: from 6 s (52 atoms, 12 k-points, light settings) to 3.9 min (104 atoms, 40 k-points, spin-polarised) on 16 vCPUs, summing to 28 min.", "r²SCAN+U relaxation, 4 runs (spin-polarised): from 38 s (52 atoms, 3×3×3 k-mesh, 7 steps) to 3.5 min (104 atoms, 12 k-points, 6 steps) on 16 vCPUs, summing to 10 min.", "r²SCAN+U single point with band energies, 2 runs (104 atoms, 40 k-points, spin-polarised): 3.5 min (bands at 22 k-points) and 11 min (bands at 76 k-points) on 16 vCPUs.", "Together these used 14 vCPU-hours."]}}